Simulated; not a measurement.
{"formula": "Na2SrMg(PO4)2", "space_group": "C2/c", "property": "effective masses", "method": {"name": "r²SCAN without spin–orbit coupling or phonons, as the bare bands' conductivity masses, averaged over each edge's carriers at 300 K", "program": "The DFT code and BoltzTraP2 26.3.1", "known_error": "We have no test on bands as narrow as its holes', whose masses depend strongly on the functional, and whose real carriers often hop as small polarons, while in our tests the electrons' masses of 12 semiconductors were 8% off HSE06's."}, "notes": ["A carrier's mass is the harmonic mean over directions.", "The distance to the next band is the least at one k-point, among the states within 0.1 eV of the edge.", "The remaining notes are on the crystal's structure and ground state.", "The gap in r²SCAN is typically 20 to 30% too narrow, by our tests."], "values": {"electron_mass_mₑ": 0.48, "electron_masses_by_direction_mₑ": {"at 12° from the normal to the ab plane": 0.46, "across that direction": 0.49}, "electron_density_of_states_mass_mₑ": 0.47, "effective_density_of_conduction_states_at_300_K_per_cm3": 8.2e+18, "conduction_bottom_at": "Γ", "distance_to_the_next_conduction_band_eV": 0.83, "hole_mass_mₑ": 6.3, "hole_masses_by_direction_mₑ": {"along [101]": 3.5, "along b": 6.7, "at 21° from [10−1]": 23}, "hole_density_of_states_mass_mₑ": 12, "effective_density_of_valence_states_at_300_K_per_cm3": 1e+21, "valence_top_at": "Γ", "distance_to_the_next_valence_band_eV": 0.0}, "structure": {"cell": {"a": 9.068, "b": 5.297, "c": 13.475, "beta": 89.94}, "sites": [["Na", "8f", 0.1674, 0.4767, 0.4111], ["Sr", "4e", 0, 0.9408, 0.25], ["Mg", "4a", 0, 0, 0], ["P", "8f", 0.1672, 0.4798, 0.1328], ["O", "8f", 0.0711, 0.2464, 0.1093], ["O", "8f", 0.1012, 0.2878, 0.5788], ["O", "8f", 0.1726, 0.4674, 0.7437], ["O", "8f", 0.1764, 0.065, 0.909]], "relaxed_in": "r²SCAN", "starting_structure": "a calculated one from the Open Quantum Materials Database"}, "ground_state": {"method": "r²SCAN", "program": "dft", "energy_above_hull_meV_per_atom": 0, "magnetic_order": "none"}, "run_times": {"this_property": ["r²SCAN single point with band energies, 5 runs (28 atoms, 32 k-points): from 10 s (bands at 57 k-points) to 37 s (bands at 320 k-points) on 16 vCPUs (AMD EPYC), summing to 2.1 min.", "r²SCAN single point with band energies (28 atoms, 32 k-points, bands at 1 k-point): 12 s on 4 vCPUs (AMD EPYC).", "BoltzTraP2, band interpolation and Boltzmann transport (28 atoms, 12 bands, 573 irreducible k-points): 8 s on 4 vCPUs (AMD EPYC).", "Together these used 35 vCPU-minutes."]}}